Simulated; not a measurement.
{"formula": "C16H20AuN4NaO4S6", "space_group": "P-1", "property": "Bader charges", "method": {"name": "r²SCAN+rVV10, with Bader's analysis of the density", "program": "our DFT code", "known_error": "In our tests on over 100 crystals, our DFT code's and VASP's mean charges of an element differed by 0.01 e in the median, and by about 0.3 e at most, in perchlorates, where our DFT code's match a calculation with all the electrons."}, "notes": ["Sites are numbered by element in the order of the structure's list, and are given only where an element's atoms differ by 0.05 e or more.", "A Bader charge is not an oxidation state: in a salt it's usually smaller, and in an alloy it also counts how the atoms share the space.", "Our own script averages the atoms' charges, and gives any maximum of the density on a bond between two like atoms of a non-metal or metalloid to those atoms.", "The values leave out spin–orbit coupling.", "The remaining notes are on the crystal's structure and ground state.", "In our tests on compounds of Rh, Ir, Pd, Pt or Au with oxygen or a halogen, the gap in r²SCAN+rVV10 was typically 30 to 50% narrower than HSE06's, which may itself be too wide."], "values": {"mean_charges_e": {"Na": 0.89, "Au": 0.41, "C": 0.21, "O": -1.18, "N": -1.37, "H": 0.15, "S": 0.41}, "charges_of_unlike_sites_e": {"C1": 0.02, "C2": -0.16, "C3": 0.53, "C4": 0.48, "C5": -0.16, "C6": 0.48, "C7": 0.51, "C8": 0.01, "H1": 0.09, "H2": 0.05, "H3": 0.01, "H4": 0.02, "H5": 0.59, "H6": 0.61, "H7": 0.01, "H8": 0.02, "H9": 0.04, "H10": 0.09, "S1": -0.11, "S2": -0.12, "S3": 1.45}, "mean_basin_volumes_Å3": {"Na": 8.2, "Au": 23.3, "C": 9.7, "O": 15.8, "N": 16.0, "H": 5.8, "S": 23.9}}, "structure": {"cell": {"a": 7.26, "b": 9.083, "c": 9.941, "alpha": 64.23, "beta": 77.7, "gamma": 87.15}, "sites": [["Na", "1a", 0, 0, 0], ["Au", "1b", 0, 0, 0.5], ["C", "2i", 0.0169, 0.5554, 0.3088], ["C", "2i", 0.053, 0.3911, 0.3673], ["C", "2i", 0.163, 0.669, 0.2762], ["C", "2i", 0.2003, 0.3524, -0.0014], ["C", "2i", 0.2348, 0.3365, 0.3989], ["C", "2i", 0.3249, 0.7914, 0.8897], ["C", "2i", 0.3456, 0.6144, 0.3064], ["C", "2i", 0.3794, 0.4466, 0.3698], ["O", "2i", 0.1993, 0.2135, 0.9678], ["O", "2i", 0.2647, 0.9548, 0.845], ["N", "2i", 0.1554, 0.833, 0.213], ["N", "2i", 0.4709, 0.7389, 0.2652], ["H", "2i", 0.1214, 0.4028, 0.711], ["H", "2i", 0.1075, 0.3217, 0.1099], ["H", "2i", 0.1486, 0.4597, 0.9122], ["H", "2i", 0.2043, 0.7041, 0.931], ["H", "2i", 0.2613, 1.0039, 0.7369], ["H", "2i", 0.3011, 0.2299, 0.8798], ["H", "2i", 0.342, 0.3837, 0.0032], ["H", "2i", 0.3989, 0.7636, 0.982], ["H", "2i", 0.4221, 0.779, 0.7952], ["H", "2i", 0.5157, 0.4045, 0.3954], ["S", "2i", 0.1299, 0.7467, 0.5996], ["S", "2i", 0.2829, 0.1283, 0.4722], ["S", "2i", 0.3613, 0.9072, 0.1967]], "relaxed_in": "r²SCAN+rVV10", "starting_structure": "a measured one from the Crystallography Open Database"}, "ground_state": {"method": "r²SCAN+rVV10", "program": "our DFT code", "energy_above_hull_meV_per_atom": 215, "magnetic_order": "none"}, "run_times": {"this_property": ["Our DFT code, r²SCAN+rVV10 single point with Bader charges (52 atoms, 80 k-points): 49 s on 16 vCPUs (AMD EPYC)."]}}